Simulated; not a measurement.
{"formula": "Cr3(PO4)2", "space_group": "P2_1/c", "property": "altermagnetism and spin splitting", "method": {"name": "r²SCAN+U (U = 1 eV on Cr)", "program": "dft", "known_error": "Its classing of a given order agreed with a second analysis for all 137 antiferromagnets in our tests, so it is as sure as the calculated order and structure."}, "notes": ["The remaining notes are on the crystal's structure and ground state.", "In our tests on oxides, the gap in r²SCAN with a U missed measured ones by 0.5 eV on average, and was about as often too wide as too narrow.", "r²SCAN+U can choose the wrong magnetic order, or give one to a crystal that really has none."], "caution": "The crystal's structure or ground state is in some doubt; see the notes after the results.", "structure": {"cell": {"a": 4.969, "b": 9.514, "c": 8.099, "beta": 126.84}, "sites": [["Cr", "2a", 0, 0, 0], ["Cr", "4e", 0.2043, 0.1217, 0.6505], ["P", "4e", 0.3421, 0.6814, 0.3496], ["O", "4e", 0.0971, 0.5842, 0.1628], ["O", "4e", 0.217, 0.6697, 0.817], ["O", "4e", 0.3124, 0.1768, 0.1141], ["O", "4e", 0.3835, 0.6154, 0.5397]], "relaxed_in": "r²SCAN+U (U = 1 eV on Cr)", "starting_structure": "a calculated one from the Materials Project"}, "values": {"is_altermagnet": false, "largest_spin_moment_within_a_sphere_μB": 3.16, "best_other_order_less_best_altermagnet_meV_per_magnetic_atom": -5.5}, "ground_state": {"method": "r²SCAN+U", "program": "dft", "energy_above_hull_meV_per_atom": 41, "magnetic_order": "antiferromagnetic"}, "notes_on_the_results": {"notes": ["In the calculated order, spins are opposed in all of the Cr2–Cr2 pairs at 3.08 Å and in all of the Cr1–Cr2 pairs at 3.40 Å. An element's sites are numbered as they come in the structure. The real crystal's pattern can be another.", "It isn't an altermagnet, since a translation takes one spin's atoms to the other's, which makes the two spins' bands the same at every k-point. Of the orders that were searched, the best altermagnet lies 5.5 meV per Cr higher. That compares the best order of each sort on the structure and k-points of the search's rougher runs, and so leaves out what each gains by relaxing.", "The remaining notes are on the crystal's structure and ground state.", "The crystal's relaxation moved far from the starting structure."]}}